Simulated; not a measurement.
{"material": "amorphous Si₇₈Mg₁₄Y₈ oxynitride with 37% N", "family": "silicate, aluminate and oxynitride glasses", "design": {"Al": 0, "Mg": 14, "Sr": 0, "La": 0, "Y": 8, "Sc": 0, "Ta": 0, "Ti": 0, "nitrogen": 37}, "nominal_atomic_percent": {"Si": 30.76, "Mg": 5.52, "Y": 3.15, "O": 38.16, "N": 22.41}, "method": "A learned potential (a NEP fitted to r²SCAN) cooled 16 melts of about 399 atoms from 4163 K at 7 K/ps in LAMMPS. Anions were kept from pairing in the melts, and any percentage of N in the name is of the anions. The densities and neighbours are the potential's, at 300 K, over the 16 that stayed amorphous. The mean coordination counts the anions around a cation, which lie within 2.7 Å of Mg, 2.1 Å of Si and 3 Å of Y, or 0.1 Å more for nitrogen. The neighbours are counted in the same way. The rest are means over small cells, which the potential quenched faster. r²SCAN in the DFT code relaxed the atoms without spin, in a cell whose volume the potential had set, and HSE06 was run on the result. A gap lies between a cell's highest filled and lowest empty levels at Γ, so tail and defect states count. The formation energy is from the elements' crystals and O₂ and N₂ molecules, with no correction. The quench is many orders of magnitude faster than any real melt's, and the glass has no hydrogen or pores, so a deposited film may be denser or lighter. This composition may crystallise, unmix or lose nitrogen when it is really melted.", "check_against_measurements": {"summary": "This method's density was compared with 56 measurements on bulk silicate, aluminate and oxynitride glasses, of which 23 were new after the potential's last refit. It was 4% low on average and 11% low at worst, in the only glass with Ta, and a change between two glasses was off by 3.7% (root mean square). Only one glass had Ti, and every one with nitrogen also had Mg, Sr, Sc, Y or La. The number density is the same quantity over the known mean mass, so it has the same errors. No deposited film was compared, and nor was any gap, formation energy or coordination number.", "properties": {"density": {"bar": "met", "least_change_taken_as_resolved": "8%"}, "number density": {"bar": "met", "least_change_taken_as_resolved": "8%"}}}, "density_g_per_cm3": {"mean": 2.923, "standard_error": 0.008}, "atoms_per_nm3": {"mean": 79.916, "standard_error": 0.198}, "mean_coordination": {"mean": 4.304, "standard_error": 0.01}, "formation_energy_ev_per_atom": {"mean": -2.211, "standard_error": 0.012}, "r2scan_gap_ev": {"mean": 3.447, "standard_error": 0.063}, "hse06_gap_ev": {"mean": 4.371, "standard_error": 0.069}, "each_glass_density_g_per_cm3": [2.923, 2.954, 2.963, 2.851, 2.933, 2.925, 2.958, 2.91, 2.943, 2.931, 2.932, 2.918, 2.895, 2.891, 2.947, 2.886], "neighbours": {"Mg": {"O": {"number": 3.402, "distance_angstrom": 2.116}, "N": {"number": 1.351, "distance_angstrom": 2.201}}, "Si": {"O": {"number": 2.117, "distance_angstrom": 1.65}, "N": {"number": 1.89, "distance_angstrom": 1.73}}, "Y": {"O": {"number": 4.368, "distance_angstrom": 2.393}, "N": {"number": 2.05, "distance_angstrom": 2.479}}}, "small_cells": {"asked": 6, "relaxed": 6, "with_hse06": 6, "whose_relaxation_ended_early": 0, "with_crystalline_order": 0}, "run_times": ["a learned potential's quench at 7 K/ps in LAMMPS, 4 melts to a run, 4 runs (398 to 401 atoms): 3,577 to 3,680 s each on 4 vCPUs (AMD EPYC, Intel Xeon).", "a learned potential's quench of 6 small cells in LAMMPS (81 atoms): 284 s on 4 vCPUs (AMD EPYC).", "r²SCAN relaxation, 6 runs (76 to 84 atoms): 20 to 64 s each on 16 vCPUs (AMD EPYC, Intel Xeon).", "r²SCAN single point, 6 runs (76 to 84 atoms): 5 to 21 s each on 16 vCPUs (AMD EPYC, Intel Xeon).", "HSE06 single point, 6 runs (76 to 84 atoms): 13 to 29 s each on 16 vCPUs (AMD EPYC, Intel Xeon)."]}